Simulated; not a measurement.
{"formula": "TiPd", "space_group": "Pmma", "property": "a structure, formation energy and energy above competing phases from up to four learned potentials", "method": {"name": "a look by learned potentials, starting from the crystal as relaxed in r²SCAN", "program": "UPET 0.3.1; MACE 0.3.16; ASE 3.30", "run_in": "the learned potential PET-OMATPES", "as_run": ["Learned potentials relaxed the crystal again, with its symmetry kept, so the structure and all values here come from their relaxations and not from DFT's. They give no moments and no gap. This is PET-OMATPES's structure."], "in_general": "Up to four learned potentials, and not DFT, relax the crystal, its elements and its likeliest competing phases: PET-MAD 1.6 and PET-OMATPES, which learned r²SCAN, and PET-OMat and MACE-MPA-0, which learned PBE. The first that suits it gives the values. None has dispersion or tells magnetic orders apart. For nine in ten dense, nonmagnetic crystals, volume was within 1% of r²SCAN's, and energy above competing phases within 25 meV per atom. ASE relaxes each structure, and our own scripts compare their energies. A gas is taken as a solid, with a fixed correction to r²SCAN's gas in the potentials that learned that functional."}, "notes": ["potential | learned from | space group | volume (Å³ per atom) | formation energy (eV per atom) | height above the lowest mixture (meV per atom) | height above the formula's lowest other listed structure (meV per atom)", "Fixed settings of the potentials' relaxations of a crystal and its competing phases, unless a run says otherwise: BFGS moves the atoms and the cell together, in steps of up to 0.15 Å, until the forces are under 0.003 eV/Å or ten energies in a row lie within 0.04 meV per atom. It stops after 300 steps, or fewer in a cell of over 20 atoms, and has then settled only if its energy moved by under 2 meV per atom in the last fifth of those steps."], "structure": {"cell": {"a": 4.504, "b": 2.84, "c": 4.856}, "sites": [["Ti", "2e", 0.25, 0, 0.1931], ["Pd", "2f", 0.25, 0.5, 0.6824]], "relaxed_in": "r²SCAN", "starting_structure": "a calculated one from the Materials Project"}, "values": {"volume_in_a_learned_potential_at_its_own_relaxed_structure_in_Å³_per_atom": 15.44, "formation_energy_in_a_learned_potential_at_its_own_relaxed_structures_in_eV_per_atom": -0.561, "energy_above_competing_phases_in_a_learned_potential_at_its_own_relaxed_structures_in_meV_per_atom": 14}, "notes_on_the_results": {"notes": ["Learned potentials relaxed the crystal again, with its symmetry kept, so the structure and all values here come from their relaxations and not from DFT's. They give no moments and no gap. This is PET-OMATPES's structure.", "Relaxed TiPd: space group Pmma, 4 atoms in the primitive cell, 15.44 Å³ per atom, 8.30 g/cm³", "{\"group\": \"Pmma\", \"cell\": {\"a\": 4.548, \"b\": 2.778, \"c\": 4.888}, \"sites\": [[\"Ti\", \"2e\", 0.25, 0, 0.1993], [\"Pd\", \"2f\", 0.25, 0.5, 0.6827]]}", "Neighbours: Ti has 8 Pd (4 at 2.73, 2 at 2.74 and 2 at 2.88 Å) and 4 Ti (2 at 2.78 and 2 at 2.99 Å) [anticuboctahedron]. Pd has 8 Ti (4 at 2.73, 2 at 2.74 and 2 at 2.88 Å) and 4 Pd (2 at 2.78 and 2 at 2.89 Å) [anticuboctahedron].", "PET-OMATPES | r²SCAN | Pmma | 15.44 | −0.561 | 14 | 1", "PET-OMat | PBE | Pmma | 15.70 | −0.549 | 5 | −19", "MACE-MPA-0 | PBE | Pmma | 15.59 | −0.549 | 0 | −15", "Each potential's energies are on its own scale. It relaxed the elements too, and the listed phases that were likeliest to compete: 8 compounds of other formulas and 2 other structures of this formula. In PET-OMATPES the energy above these competing phases is 14 meV per atom, which is the height above the mixture. The crystal lies within 5 meV per atom of the lowest other listed structure in that potential, which counts as a tie.", "PET-MAD is left out, since it learned from calculations without spin. Given the above, the following numbers count as no result, and can be far off. PET-MAD gave a volume of 15.45 Å³ per atom, a formation energy of −0.562 eV per atom, a height of 7 meV per atom above the lowest mixture and a height of −20 meV per atom above the formula's lowest other listed structure.", "In PET-OMATPES and PET-MAD, the lowest mixture is 57% Ti₃Pd₅ (structure by analogy, space group Ibam) and 43% Ti₂Pd (from the Materials Project, space group I4/mmm), by atoms. In PET-OMat and MACE-MPA-0, it is 62% Ti₂Pd₃ (from the Materials Project, space group Cmcm) and 38% Ti₂Pd (from the Materials Project, space group I4/mmm), by atoms. In PET-OMATPES and PET-OMat, the formula's lowest other listed structure is TiPd (structure by analogy, space group P31m). In MACE-MPA-0 and PET-MAD, it is TiPd (from the Materials Project, space group P4/mmm).", "Relaxing the crystal took 10 steps in PET-OMATPES (from PET-MAD's result), 11 steps in PET-OMat and 15 steps in MACE-MPA-0."]}, "run_times": {"this_calculation": ["The learned potentials MACE-MPA-0, PET-MAD, PET-OMat and PET-OMATPES, relaxation in each, 16 runs: from 16 s (3 atoms) to 41 s (2 atoms) on 4 vCPUs, summing to 6.8 min."]}}